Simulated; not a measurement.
{"formula": "Ta6MoPt", "space_group": "I4/mmm", "property": "surface energy and work function", "of": {"face": "(1 0 1)", "terminations": ["Pt, with Ta at 0.53 Å beneath it as cut", "Ta, with Ta at 0.56 Å, Ta at 1.09 Å and Mo at 1.63 Å beneath it as cut"]}, "method": {"name": "r²SCAN on a slab", "program": "dft", "known_error": "In our r²SCAN tests, work functions were 0.2 eV too low on average and up to 0.7 (37 faces of 16 crystals), and five elements' mean surface energies within 21% of measurement; compounds' are untested."}, "notes": ["The surface stress is rough: in our test on one face of a metal, it went from 0.8 to 1.9 N/m with the mesh and the thickness.", "The cut breaks 34.4 Ta–Ta (2.82 to 3.26 Å), 15.6 Ta–Pt (2.80 to 3.34 Å), 6.3 Mo–Pt (3.23 Å) and 6.3 Ta–Mo (2.80 Å) bonds per nm², for the two new faces together.", "The slab's two sides differ, so its energy and stress are their means, and any pair of numbers is in the order of the terminations.", "The slab is bare and stoichiometric. A learned potential (PET-OMat) chose its cut and starting positions, from which r²SCAN relaxed it, with its middle held. A reconstruction may have been missed, and no other thickness was tried.", "The values leave out spin–orbit coupling."], "structure": {"cell": {"a": 4.565, "c": 13.246}, "sites": [["Ta", "4e", 0, 0, 0.2481], ["Ta", "8g", 0, 0.5, 0.1231], ["Mo", "2a", 0, 0, 0], ["Pt", "2b", 0, 0, 0.5]], "relaxed_in": "r²SCAN", "starting_structure": "a calculated one from the Alexandria database", "slab": {"atoms": 24, "thickness_A": 12.9, "surface_cell": {"a": 4.56, "b": 7.37, "gamma": 108.0}}}, "values": {"mean_surface_energy_J_per_m2": 3.04, "work_function_eV": [4.6, 4.0], "mean_tensile_surface_stress_averaged_over_directions_N_per_m": 3.3, "outer_atoms_move_out_from_slab_middle_A": [{"Pt": -0.28}, {"Ta": -0.27}]}, "ground_state": {"method": "r²SCAN", "program": "dft", "energy_above_hull_meV_per_atom": 46, "magnetic_order": "none"}, "notes_on_the_results": {"notes": ["Another cut of this face gives 3.03 J/m²."]}, "run_times": {"this_property": ["The learned potential PET-OMat, first guess at the structure, which DFT may not use (8 atoms): 12 s on 4 vCPUs (AMD EPYC).", "The learned potential PET-OMat, screening and relaxations of candidate slabs, 3 runs (at most 112 atoms): from 31 s (1 face) to 1.9 min (14 faces) on 16 vCPUs, summing to 3.0 min.", "r²SCAN relaxation in a fixed cell, 5 runs (cell with vacuum): from 26 s (16 atoms, 64 k-points, 4 steps) to 2.4 min (48 atoms, 24 k-points, 6 steps) on 16 vCPUs, summing to 5.5 min.", "r²SCAN single point, 8 runs: from 19 s (16 atoms, 810 k-points) to 2.5 min (40 atoms, 81 k-points, cell with vacuum) on 16 vCPUs, summing to 10 min.", "r²SCAN single point, 2 runs: 2.1 min (16 atoms, 144 k-points, cell with vacuum) and 2.2 min (8 atoms, 1,440 k-points) on 4 vCPUs (Intel Xeon).", "Together these used 5.3 vCPU-hours.", "These runs were for 5 cuts of its faces together."]}}